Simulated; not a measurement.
{"formula": "Ag3PSe4", "space_group": "Pmn2_1", "property": "spin–orbit splittings at the band edges", "method": {"name": "r²SCAN with spin–orbit coupling", "program": "dft", "known_error": "In our tests on 11 semiconductors with no atom heavier than tellurium, r²SCAN's split-off energies were typically 5% under the measured ones (in Carrier and Wei, arXiv:cond-mat/0403409), while its gaps are usually too narrow, and its spin splittings have had only one test against measurement (Sakano et al., arXiv:1205.3005)."}, "notes": ["The bands, and so the gap, were made self-consistent with spin–orbit coupling, with no atom moved.", "Coordinates of k are in the reciprocal axes of the conventional cell.", "The remaining notes are on the crystal's structure and ground state.", "r²SCAN puts Cu's and Ag's filled d levels too high, so such a compound's gap is typically 0.6 to 1.1 eV too narrow, and can close."], "caution": "The crystal's structure or ground state is in some doubt; see the notes after the results.", "values": {"r²SCAN_gap_without_the_coupling_eV": 0.84, "r²SCAN_gap_with_the_coupling_eV": 0.83, "valence_top_at": "near k = (0, 0.08, 0.35)", "conduction_bottom_at": "Γ", "valence_spin_splitting_meV": 10, "conduction_spin_splitting_meV": 0, "conduction_spin_splitting_coefficient_α_eV_Å": "under 0.05"}, "structure": {"cell": {"a": 7.957, "b": 7.346, "c": 6.675}, "sites": [["Ag", "2a", 0, 0.1626, 0], ["Ag", "4b", 0.2045, 0.2793, 0.3771], ["P", "2a", 0, 0.7986, 0.4069], ["Se", "2a", 0, 0.0644, 0.5688], ["Se", "2a", 0, 0.811, 0.0736], ["Se", "4b", 0.225, 0.6372, 0.5024]], "relaxed_in": "r²SCAN", "starting_structure": "a calculated one from the Materials Project"}, "ground_state": {"method": "r²SCAN", "program": "dft", "energy_above_hull_meV_per_atom": 2, "magnetic_order": "none"}, "notes_on_the_results": {"notes": ["Without the coupling, neither edge is a threefold level that lies clear of the other bands, so no split-off energy is given.", "Spins at the valence edge: the band's two branches lie 10 meV apart. The edge lies 0.153 Å⁻¹ from the zone-boundary point k = (0, 0, 0.5), where time reversal makes them meet, and 52 meV higher than the band there. That is more than the splitting, so the edge has been moved by something else, and no Rashba coefficient describes it.", "Spins at the conduction edge: the band's two branches lie within 1 meV of each other. Near Γ they have no splitting that is linear in k, or one with a coefficient under 0.05 eV Å.", "The remaining notes are on the crystal's structure and ground state.", "The crystal's relaxation moved far from the starting structure."]}, "run_times": {"this_property": ["r²SCAN+SOC single point with band energies (16 atoms, 48 k-points, with a search for the band edges): 19 min on 16 vCPUs (Intel Xeon)."]}}